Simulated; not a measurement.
{"formula": "Rb2MnF6", "space_group": "Fm-3m", "property": "magnetic ordering temperature, exchange couplings and magnons", "method": {"name": "r²SCAN+U (U = 1.7 eV on Mn) fit to collinear orders' energies, with a classical Monte Carlo", "program": "The DFT code and UppASD 6.0.2", "known_error": "On oxides and fluorides with a U it was mostly too low, and came within a quarter of the measured ordering temperature for 7 of 9 in our first test but only 1 of 11 in a second, where it gave 0.1 to 2 times the measured one, and it was far too high for a ferromagnetic iodide."}, "notes": ["These values belong to the calculated collinear order, which may well not be the real one, and another order would have others.", "The couplings are from the energies of collinear orders, with the relaxed crystal held. 10 runs were made, in cells of up to 36 atoms. The k-meshes have 16 to 36 points.", "The model leaves out anisotropy, which can hold a collinear order against a small gain.", "The Curie–Weiss temperature is much rougher than an ordering temperature, and can have the wrong sign where couplings compete.", "A coupling's neighbours are the number of such pairs that an atom of its first site has, on average.", "With the same couplings, quantum spins S would have mean-field and Curie–Weiss temperatures (S + 1)/S times as large as these classical ones.", "With a U the couplings and magnons may still be too strong. Classical spins order too low, which can hide that in the temperature.", "The remaining notes are on the crystal's structure and ground state.", "In our tests on five chlorides and bromides, the gap in r²SCAN with a U was up to 1.5 eV too narrow. We have tested no fluoride, whose gap may be several eV too narrow.", "r²SCAN+U can choose the wrong magnetic order, or give one to a crystal that really has none."], "caution": "Some of these results are doubtful; see the notes after them.", "structure": {"cell": {"a": 8.472}, "sites": [["Rb", "8c", 0.25, 0.25, 0.25], ["Mn", "4a", 0, 0, 0], ["F", "24e", 0.214, 0, 0]], "relaxed_in": "r²SCAN+U (U = 1.7 eV on Mn)", "starting_structure": "a measured one from the Crystallography Open Database"}, "values": {"curie_temperature_K": null, "mean_field_temperature_K": null, "curie_weiss_temperature_K": -1.3, "model_keeps_the_order": false, "magnon_bandwidth_meV": null, "mean_spins_with_what_they_induce_μB": {"Mn": 3.0}, "chief_couplings": [{"pair": "Mn–Mn", "distance_Å": 5.99, "neighbours": 12, "J_meV": -0.03}]}, "ground_state": {"method": "r²SCAN+U", "program": "dft", "energy_above_hull_meV_per_atom": 0, "magnetic_order": "ferromagnetic", "kind_of_order_is_decided_in_this_method": false}, "notes_on_the_results": {"notes": ["They are fitted to E = −Σ J e·e over pairs of unit vectors, so a positive J favours parallel spins. There are 2 couplings, out to 8.5 Å, which take in those of longer bonds. Of the couplings, 1 is too small to tell from none, and taken as none. The fit misses the energies by 0.00 meV per spin, where those energies span 0.22 meV per spin. One of the orders lies 0.22 meV per spin below the calculated order.", "All of one atom's couplings add up to: Mn −0.33 meV.", "Cooled in UppASD, the model ends in a spiral or canted state, 0.22 meV per spin below this order. In that state the Mn–Mn pairs at 5.99 Å that are parallel in this order have a mean cosine of −0.33.", "In a classical Monte Carlo (UppASD) the cooled state orders at 0.15 K, against 0.43 K in mean field. Since that state isn't the collinear order that was calculated, neither of its temperatures is given as a value. In one direction its order has next to no stiffness, since its layers or chains are hardly coupled or since couplings cancel, and a lone layer or chain of such spins never quite orders. So the Monte Carlo's figure is only an estimate: the temperature at which the order spreads across the finite sample that was simulated, or across one of its layers. Whether and where the real crystal orders would depend on its anisotropy and on quantum fluctuations, which are left out.", "The remaining notes are on the crystal's structure and ground state.", "The magnetic order is undecided, since the lowest states are too close to rank with confidence.", "The gap depends on the order: in r²SCAN+U and on the same k-points, another state, with opposed spins and no net moment, has a gap that is 0.06 eV wider."]}, "run_times": {"this_property": ["r²SCAN+U single point, 8 runs (spin-polarised): from 13 s (18 atoms, 36 k-points) to 33 s (36 atoms, 16 k-points) on 4 vCPUs (AMD EPYC), summing to 2.7 min.", "r²SCAN+U single point, 2 runs (36 atoms, 16 k-points, spin-polarised): 10 s each on 16 vCPUs (AMD EPYC).", "UppASD, classical Heisenberg Monte Carlo temperature scan with the model's ground state (1 spin and 6 couplings per cell, supercells of some thousands of spins): 29 s on 16 vCPUs (AMD EPYC).", "Together these used 24 vCPU-minutes."]}}